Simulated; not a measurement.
{"formula": "TlAcO3", "space_group": "P2_1/m", "property": "effective masses", "method": {"name": "r²SCAN without spin–orbit coupling or phonons, as the bare bands' conductivity masses, averaged over each edge's carriers at 300 K", "program": "The DFT code and BoltzTraP2 26.3.1", "known_error": "In our tests against HSE06 with spin–orbit coupling, r²SCAN's mean masses were 8% off for the electrons of 12 semiconductors and 13% off for the holes of nine, which were mostly too light."}, "notes": ["A carrier's mass is the harmonic mean over directions.", "The distance to the next band is the least at one k-point, among the states within 0.1 eV of the edge.", "Spin–orbit coupling on its heavy atoms can change the masses markedly.", "Coordinates of k are in the reciprocal axes of the conventional cell.", "The remaining notes are on the crystal's structure and ground state.", "The gap in r²SCAN is typically 20 to 30% too narrow, by our tests."], "caution": "The crystal's structure or ground state is in some doubt; see the notes after the results.", "values": {"electron_mass_mₑ": 0.44, "electron_masses_by_direction_mₑ": {"along b": 0.4, "at 5° from the normal to the bc plane": 0.45, "at 5° from c": 0.48}, "electron_density_of_states_mass_mₑ": 0.43, "effective_density_of_conduction_states_at_300_K_per_cm3": 7e+18, "conduction_bottom_at": "Γ", "distance_to_the_next_conduction_band_eV": 1.68, "hole_mass_mₑ": 2.9, "hole_masses_by_direction_mₑ": {"along b": 1.8, "at 2° from the normal to the ab plane": 2.4, "at 2° from a": 16}, "hole_density_of_states_mass_mₑ": 6.4, "effective_density_of_valence_states_at_300_K_per_cm3": 4e+20, "valence_top_at": "near k = (0.5, 0.36, 0)", "distance_to_the_next_valence_band_eV": 0.03}, "structure": {"cell": {"a": 5.971, "b": 4.131, "c": 8.139, "beta": 103.44}, "sites": [["Tl", "2e", 0.1074, 0.25, 0.1626], ["Ac", "2e", 0.2852, 0.25, 0.6255], ["O", "2e", 0.0864, 0.25, 0.8955], ["O", "2e", 0.4392, 0.25, 0.3428], ["O", "2e", 0.9516, 0.25, 0.3771]], "relaxed_in": "r²SCAN", "starting_structure": "a calculated one from the Alexandria database"}, "ground_state": {"method": "r²SCAN", "program": "dft", "energy_above_hull_meV_per_atom": 31, "magnetic_order": "none"}, "notes_on_the_results": {"notes": ["The remaining notes are on the crystal's structure and ground state.", "The crystal lies 31 meV per atom above another structure of this formula, one from OQMD in space group Pnma."]}, "run_times": {"this_property": ["r²SCAN single point with band energies, 2 runs (10 atoms, 50 k-points): 13 s (bands at 84 k-points) and 16 s (bands at 1 k-point) on 4 vCPUs.", "r²SCAN single point with band energies, 4 runs (10 atoms, 50 k-points): from 15 s (bands at 255 k-points) to 36 s (bands at 320 k-points) on 16 vCPUs (Intel Xeon), summing to 94 s.", "BoltzTraP2, band interpolation and Boltzmann transport (10 atoms, 5 bands, 590 irreducible k-points): 8 s on 4 vCPUs (AMD EPYC).", "Together these used 28 vCPU-minutes."]}}